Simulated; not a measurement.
{"formula": "Ag4SbTe4", "space_group": "C2/m", "property": "Bader charges", "method": {"name": "r²SCAN+rVV10, with Bader's analysis of the density", "program": "our DFT code", "known_error": "In our tests on over 100 crystals, our DFT code's and VASP's mean charges of an element differed by 0.01 e in the median, and by about 0.3 e at most, in perchlorates, where our DFT code's match a calculation with all the electrons."}, "notes": ["Sites are numbered by element in the order of the structure's list, and are given only where an element's atoms differ by 0.05 e or more.", "A Bader charge is not an oxidation state: in a salt it's usually smaller, and in an alloy it also counts how the atoms share the space.", "Our own script averages the atoms' charges, and gives any maximum of the density on a bond between two like atoms of a non-metal or metalloid to those atoms.", "Electrons between the atoms, as in an electride, count as an atom's unless the density has a maximum there.", "The values leave out spin–orbit coupling."], "values": {"mean_charges_e": {"Ag": 0.17, "Sb": 0.61, "Te": -0.33}, "charges_of_unlike_sites_e": {"Ag1": 0.21, "Ag2": 0.14}, "mean_basin_volumes_Å3": {"Ag": 22.3, "Sb": 25.1, "Te": 32.7}}, "structure": {"cell": {"a": 13.77, "b": 4.249, "c": 11.224, "beta": 131.72}, "sites": [["Ag", "4i", 0.1566, 0, 0.784], ["Ag", "4i", 0.3202, 0, 0.6069], ["Sb", "2a", 0, 0, 0], ["Te", "4i", 0.2856, 0, 0.3293], ["Te", "4i", 0.4203, 0, 0.1169]], "relaxed_in": "r²SCAN+rVV10", "starting_structure": "a calculated one from the Alexandria database"}, "ground_state": {"method": "r²SCAN+rVV10", "program": "our DFT code", "energy_above_hull_meV_per_atom": 79, "magnetic_order": "none"}, "run_times": {"this_property": ["Our DFT code, r²SCAN+rVV10 single point with Bader charges (9 atoms, 400 k-points): 21 s on 16 vCPUs (Intel Xeon)."]}}